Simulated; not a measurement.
{"formula": "Pu2C3", "space_group": "I-43d", "property": "plasma frequency and Fermi velocity", "method": {"name": "r²SCAN", "program": "The DFT code and BoltzTraP2 26.3.1", "known_error": "In our tests on 28 metals, its plasma frequencies missed the measured ones by 13% in the median and were mostly too high, most of all in the magnets Fe and FeSn, at 1.7 and 2.6 times the measured."}, "notes": ["BoltzTraP2 interpolated the bands from 295 irreducible k-points. The sums over the Fermi surface are at 300 K, without spin–orbit coupling. The plasma frequency is Drude's, unscreened. All electrons are taken to have one mean free path λ, which isn't calculated. Correlations that make electrons heavier are left out.", "In reality an actinide's 5f bands are much changed by spin–orbit coupling and by correlation, which are left out, so these figures are only a rough guide wherever those bands reach the Fermi level.", "These are the figures of the magnetic order that is given, and can change much with that order.", "The remaining notes are on the crystal's structure and ground state.", "A partly filled 5f shell has several states in r²SCAN, and a calculation can end in one that is up to 0.1 eV per atom above the lowest, with another gap and another ranking of the magnetic orders. In our tests, r²SCAN's volumes for metals with moments on plutonium ran from 6% too small to 10% too large.", "The ground state's moments on plutonium are the spins alone, without the orbital moments that spin–orbit coupling brings. The real moments on plutonium, and their order, may be quite different, and in many such metals they vanish.", "DFT can miss strong correlation in the 5f bands of plutonium, so the real states at the Fermi level may be quite different.", "r²SCAN can give a metal moments that are too large, or that the real one lacks, and can choose the wrong order."], "caution": "The crystal's structure or ground state is in some doubt; see the notes after the results.", "structure": {"cell": {"a": 8.29}, "sites": [["Pu", "16c", 0.0519, 0.0519, 0.0519], ["C", "24d", 0.2937, 0, 0.25]], "relaxed_in": "r²SCAN", "starting_structure": "a measured one from the Crystallography Open Database"}, "values": {"plasma_frequency_eV": 0.81, "rms_fermi_velocity_1e5_m_per_s": 0.94, "resistivity_times_mean_free_path_1e-16_ohm_m2": 77.4}, "ground_state": {"method": "r²SCAN", "program": "dft", "energy_above_hull_meV_per_atom": 0, "magnetic_order": "antiferromagnetic"}, "notes_on_the_results": {"notes": ["On their own k-mesh, these sums have 0.40 states per eV and atom at the Fermi level.", "The remaining notes are on the crystal's structure and ground state.", "Its volume ends 6% larger than in the measured structure from which it began, which is beyond the usual error."]}, "run_times": {"this_property": ["r²SCAN single point with band energies, 7 runs (20 atoms, 7×7×7 k-mesh, spin-polarised): from 78 s (bands at 24 k-points) to 3.5 min (bands at 320 k-points) on 16 vCPUs (AMD EPYC), summing to 18 min.", "BoltzTraP2, band interpolation and Boltzmann transport, 4 runs (20 atoms, 24 bands): from 6 s (45 irreducible k-points) to 12 s (295 irreducible k-points) on 4 vCPUs (AMD EPYC), summing to 34 s.", "Together these used 4.8 vCPU-hours."]}}